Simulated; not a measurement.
{"formula": "MgPd2Al", "space_group": "P4/mmm", "property": "electric field gradients and quadrupole couplings", "method": {"name": "r²SCAN", "program": "our DFT code", "known_error": "In our tests on 74 crystals, 83 quadrupole couplings of various elements lay typically 10% from the measured ones, and within 25% four times in five, though small ones can be far off."}, "notes": ["The gradients are for atoms at rest. Vzz is the tensor's principal value of largest size. A coupling is the size of eQVzz/h, for the isotope's tabulated quadrupole moment Q (Stone, IAEA, INDC(NDS)-0833, 2021).", "The gradient at Pd is what is left of large parts that cancel. In our repeats of gradients over 0.3 × 10²¹ V/m² that passed our other checks, our DFT code's and VASP's sizes differed by over a quarter at 3 of 36 sites of Pd and 12 of 55 of Pt."], "caution": "Some of these results are doubtful; see the notes after them.", "structure": {"cell": {"a": 3.042, "c": 6.486}, "sites": [["Mg", "1a", 0, 0, 0], ["Pd", "2h", 0.5, 0.5, 0.2718], ["Al", "1b", 0, 0, 0.5]], "relaxed_in": "r²SCAN", "starting_structure": "a calculated one from the Alexandria database"}, "values": {"sites": {"Mg": {"Vzz_1e21_V_per_m2": -0.16, "asymmetry": 0.0, "isotope": "25Mg", "quadrupole_coupling_size_MHz": 0.773, "highest_NQR_line_MHz": 0.232}, "Pd": {"Vzz_1e21_V_per_m2": 1.15, "asymmetry": 0.0, "isotope": "105Pd", "quadrupole_coupling_size_MHz": 18.3, "highest_NQR_line_MHz": 5.49}, "Al": {"Vzz_1e21_V_per_m2": -0.29, "asymmetry": 0.0, "Vzz_axis": "along c", "isotope": "27Al", "quadrupole_coupling_size_MHz": 1.04, "highest_NQR_line_MHz": 0.313}}}, "ground_state": {"method": "r²SCAN", "program": "our DFT code", "energy_above_hull_meV_per_atom": 0, "magnetic_order": "none"}, "notes_on_the_results": {"notes": ["By Löwdin's projections, Al's p orbital along the axis of Vzz holds 0.92 electrons, and the two across it 0.77 each on average. These counts move charge from anions to cations, so they compare only between sites with like neighbours, and to about 0.03 electron. In our tests an imbalance of under 0.2 electron followed the gradient poorly.", "At Mg and Pd, a coarser mesh of k-points may change the gradient by up to a quarter, or by 0.04 × 10²¹ V/m² where it is small.", "The remaining notes are on the crystal's structure and ground state.", "Learned potentials relaxed some other structures of this formula and put them higher, and DFT didn't calculate them, so one may still be lower."]}, "run_times": {"this_property": ["Our DFT code, r²SCAN single point with electric field gradients (4 atoms, 16,224 k-points): 10 s on 16 vCPUs (AMD EPYC).", "Our DFT code, r²SCAN single point with electric field gradients (4 atoms, 6,498 k-points): 17 s on 4 vCPUs (AMD EPYC).", "Our DFT code, r²SCAN single point (4 atoms, 3,388 k-points): 17 s on 4 vCPUs (AMD EPYC).", "Together these used 4.9 vCPU-minutes."]}}